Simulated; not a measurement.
{"formula": "Cs3SbS3", "space_group": "P2_13", "property": "phonon spectrum", "method": {"name": "harmonic phonons by finite displacements in r²SCAN+rVV10", "program": "The DFT code for the forces and phonopy 4.13 for the interpolation, with our own scripts for the force constants and sums", "known_error": "In our tests of r²SCAN on insulators without moments, the highest optical frequency at Γ, without any longitudinal shift, was typically 1.3% from the measured one (91 crystals) and the entropy at 298 K 1.2% (62), with nine in ten within about 6 and 4%, but one soft polar mode was 30% too low."}, "notes": ["The force constants are from frozen waves at 4 distinct wavevectors, on a superlattice that is at least 20 Å across.", "The LO–TO splitting is from Born charges and ε∞ found by perturbation theory with r²SCAN.", "The optical frequencies at Γ are without the shift of the longitudinal modes.", "The sums over the modes are given whether or not the crystal survives to each temperature, and leave out anharmonicity and thermal expansion.", "An instability between the calculated wavevectors could be missed, as could a weak one to a uniform strain.", "The Debye temperature is that of a Debye spectrum with the same mean frequency, and can lie far from the usual one, which rests on the sound waves.", "The dispersion's lines are in the reciprocal axes of the conventional cell, and run from Γ up to the wave that doubles the primitive cell. A point with * is interpolated, which is least sure for the lowest branches, and can make a real mode imaginary. At ζ = 0 the longitudinal modes have their shift for that direction.", "The values leave out spin–orbit coupling.", "The remaining notes are on the crystal's structure and ground state.", "The gap in r²SCAN+rVV10 is typically 20 to 30% too narrow, by our tests."], "caution": "The crystal's structure or ground state is in some doubt; see the notes after the results.", "values": {"has_imaginary_modes": false, "highest_frequency_cm-1": 342, "optical_frequencies_at_gamma_cm-1": [27, 27, 29, 29, 29, 30, 36, 36, 36, 37, 37, 39, 39, 39, 42, 43, 43, 43, 44, 44, 44, 46, 48, 48, 53, 53, 53, 57, 57, 57, 60, 60, 60, 69, 69, 69, 74, 74, 74, 78, 78, 88, 91, 91, 91, 123, 123, 124, 124, 124, 127, 127, 127, 134, 134, 134, 137, 182, 182, 182, 182, 182, 189, 189, 189, 193, 196, 196, 196, 296, 296, 300, 300, 300, 305, 305, 305, 335, 341, 341, 341], "highest_longitudinal_frequency_at_gamma_cm-1": 342, "frequencies_at_zone_boundary_cm-1": {"X": [18, 18, 19, 19, 28, 28, 32, 32, 34, 34, 35, 35, 36, 36, 40, 40, 42, 42, 43, 43, 43, 43, 45, 45, 49, 49, 50, 50, 51, 51, 58, 58, 59, 59, 62, 62, 69, 69, 71, 71, 74, 74, 77, 77, 87, 87, 94, 94, 123, 123, 123, 123, 127, 127, 129, 129, 134, 134, 136, 136, 182, 182, 182, 182, 185, 185, 190, 190, 196, 196, 199, 199, 297, 297, 300, 300, 302, 302, 314, 314, 339, 339, 342, 342], "M": [21, 21, 25, 25, 28, 28, 31, 31, 32, 32, 36, 36, 37, 37, 40, 40, 40, 40, 43, 43, 44, 44, 45, 45, 50, 50, 51, 51, 54, 54, 57, 57, 60, 60, 62, 62, 68, 68, 71, 71, 71, 71, 75, 75, 87, 87, 94, 94, 123, 123, 123, 123, 126, 126, 129, 129, 135, 135, 135, 135, 181, 181, 182, 182, 185, 185, 190, 190, 198, 198, 199, 199, 297, 297, 298, 298, 307, 307, 310, 310, 340, 340, 342, 342], "R": [27, 27, 27, 27, 30, 30, 30, 30, 35, 35, 35, 35, 36, 36, 36, 36, 40, 40, 40, 40, 49, 49, 49, 49, 50, 50, 50, 50, 54, 54, 54, 54, 62, 62, 62, 62, 70, 70, 70, 70, 71, 71, 71, 71, 91, 91, 91, 91, 123, 123, 123, 123, 126, 126, 126, 126, 135, 135, 135, 135, 181, 181, 181, 181, 188, 188, 188, 188, 199, 199, 199, 199, 296, 296, 296, 296, 308, 308, 308, 308, 341, 341, 341, 341]}, "dispersion_cm-1": {"(ζ, 0, 0)": {"ζ = 0": [0, 0, 0, 27, 27, 29, 29, 30, 30, 36, 36, 37, 37, 37, 39, 39, 39, 42, 43, 43, 43, 44, 44, 46, 46, 48, 48, 53, 53, 54, 57, 57, 59, 60, 60, 60, 69, 69, 71, 75, 75, 76, 78, 78, 88, 91, 91, 94, 123, 123, 124, 124, 127, 127, 127, 131, 134, 134, 135, 137, 182, 182, 182, 182, 187, 189, 189, 189, 193, 196, 196, 202, 296, 296, 300, 300, 304, 305, 305, 323, 335, 341, 341, 342], "ζ = 1/4*": [10, 10, 19, 25, 26, 28, 28, 31, 31, 34, 35, 36, 36, 38, 39, 41, 42, 42, 42, 42, 43, 43, 45, 45, 47, 48, 50, 52, 52, 55, 55, 57, 59, 59, 61, 63, 68, 71, 71, 73, 74, 76, 76, 78, 88, 88, 93, 94, 123, 123, 124, 124, 127, 127, 128, 130, 134, 134, 134, 137, 182, 182, 182, 182, 186, 187, 189, 190, 194, 197, 197, 201, 296, 298, 298, 300, 303, 304, 309, 320, 337, 340, 341, 342], "ζ = 1/2": [18, 18, 19, 19, 28, 28, 32, 32, 34, 34, 35, 35, 36, 36, 40, 40, 42, 42, 43, 43, 43, 43, 45, 45, 49, 49, 50, 50, 51, 51, 58, 58, 59, 59, 62, 62, 69, 69, 71, 71, 74, 74, 77, 77, 87, 87, 94, 94, 123, 123, 123, 123, 127, 127, 129, 129, 134, 134, 136, 136, 182, 182, 182, 182, 185, 185, 190, 190, 196, 196, 199, 199, 297, 297, 300, 300, 302, 302, 314, 314, 339, 339, 342, 342]}, "(ζ, ζ, 0)": {"ζ = 0": [0, 0, 0, 27, 27, 29, 29, 30, 30, 36, 36, 37, 37, 37, 39, 39, 39, 42, 43, 43, 43, 44, 44, 46, 46, 48, 48, 53, 53, 54, 57, 57, 59, 60, 60, 60, 69, 69, 71, 75, 75, 76, 78, 78, 88, 91, 91, 94, 123, 123, 124, 124, 127, 127, 127, 131, 134, 134, 135, 137, 182, 182, 182, 182, 187, 189, 189, 189, 193, 196, 196, 202, 296, 296, 300, 300, 304, 305, 305, 323, 335, 341, 341, 342], "ζ = 1/4*": [14, 14, 24, 24, 27, 28, 29, 31, 32, 32, 35, 35, 37, 38, 39, 40, 41, 42, 42, 42, 44, 44, 44, 45, 48, 49, 50, 52, 53, 54, 55, 57, 58, 60, 62, 63, 68, 69, 71, 72, 74, 74, 76, 76, 87, 88, 94, 95, 123, 123, 123, 124, 126, 127, 128, 130, 134, 134, 135, 136, 182, 182, 182, 182, 185, 186, 190, 190, 195, 197, 198, 201, 297, 297, 298, 300, 303, 306, 308, 318, 338, 340, 341, 342], "ζ = 1/2": [21, 21, 25, 25, 28, 28, 31, 31, 32, 32, 36, 36, 37, 37, 40, 40, 40, 40, 43, 43, 44, 44, 45, 45, 50, 50, 51, 51, 54, 54, 57, 57, 60, 60, 62, 62, 68, 68, 71, 71, 71, 71, 75, 75, 87, 87, 94, 94, 123, 123, 123, 123, 126, 126, 129, 129, 135, 135, 135, 135, 181, 181, 182, 182, 185, 185, 190, 190, 198, 198, 199, 199, 297, 297, 298, 298, 307, 307, 310, 310, 340, 340, 342, 342]}, "(ζ, ζ, ζ)": {"ζ = 0": [0, 0, 0, 27, 27, 29, 29, 30, 30, 36, 36, 37, 37, 37, 39, 39, 39, 42, 43, 43, 43, 44, 44, 46, 46, 48, 48, 53, 53, 54, 57, 57, 59, 60, 60, 60, 69, 69, 71, 75, 75, 76, 78, 78, 88, 91, 91, 94, 123, 123, 124, 124, 127, 127, 127, 131, 134, 134, 135, 137, 182, 182, 182, 182, 187, 189, 189, 189, 193, 196, 196, 202, 296, 296, 300, 300, 304, 305, 305, 323, 335, 341, 341, 342], "ζ = 1/4*": [17, 17, 25, 26, 27, 29, 30, 31, 32, 33, 33, 36, 36, 37, 39, 40, 41, 41, 42, 42, 43, 44, 44, 47, 49, 50, 50, 51, 53, 54, 55, 59, 59, 60, 63, 63, 68, 68, 70, 71, 74, 74, 75, 76, 88, 88, 94, 94, 123, 123, 123, 123, 126, 127, 128, 130, 134, 134, 134, 136, 182, 182, 182, 182, 186, 186, 189, 190, 196, 198, 198, 200, 296, 297, 298, 298, 306, 306, 307, 316, 339, 340, 341, 342], "ζ = 1/2": [27, 27, 27, 27, 30, 30, 30, 30, 35, 35, 35, 35, 36, 36, 36, 36, 40, 40, 40, 40, 49, 49, 49, 49, 50, 50, 50, 50, 54, 54, 54, 54, 62, 62, 62, 62, 70, 70, 70, 70, 71, 71, 71, 71, 91, 91, 91, 91, 123, 123, 123, 123, 126, 126, 126, 126, 135, 135, 135, 135, 181, 181, 181, 181, 188, 188, 188, 188, 199, 199, 199, 199, 296, 296, 296, 296, 308, 308, 308, 308, 341, 341, 341, 341]}}, "density_of_states": {"bin_width_cm-1": 20, "percent_of_modes": [2, 17, 21, 13, 5, 0, 14, 0, 0, 14, 1, 0, 0, 0, 5, 5, 2, 3]}, "mean_frequency_cm-1": 119, "mean_frequency_by_element_cm-1": {"Cs": 54, "Sb": 117, "S": 185}, "debye_temperature_of_the_mean_frequency_K": 229, "widest_gap_cm-1": 94, "branch_groups": [{"branches": 44, "range_cm-1": [0, 78], "kinetic_energy_percent": {"Cs": 74, "Sb": 16, "S": 10}}, {"branches": 4, "range_cm-1": [87, 95], "kinetic_energy_percent": {"Cs": 57, "Sb": 28, "S": 15}}, {"branches": 12, "range_cm-1": [123, 137], "kinetic_energy_percent": {"S": 88}}, {"branches": 12, "range_cm-1": [181, 202], "kinetic_energy_percent": {"S": 90}}, {"branches": 8, "range_cm-1": [296, 323], "kinetic_energy_percent": {"S": 76, "Sb": 24}}, {"branches": 4, "range_cm-1": [335, 342], "kinetic_energy_percent": {"S": 86, "Sb": 14}}], "zero_point_energy_meV_per_atom": 22.2, "vibrational_free_energy_meV_per_atom": {"50 K": 20, "100 K": 10, "200 K": -22, "298 K": -65, "600 K": -243, "1000 K": -538}, "vibrational_entropy_J_per_K_mol_atoms": {"50 K": 11.9, "100 K": 23.2, "200 K": 37.9, "298 K": 47.2, "600 K": 64.3, "1000 K": 76.9}, "isochoric_heat_capacity_J_per_K_mol_atoms": {"50 K": 13.6, "100 K": 19.1, "200 K": 22.8, "298 K": 23.9, "600 K": 24.7, "1000 K": 24.8}, "isochoric_specific_heat_at_298_K_J_per_g_K": 0.271, "mean_on_site_force_constant_N_per_m": {"Cs": 29, "Sb": 182, "S": 80}, "rms_displacement_along_one_axis_at_298_K_Å": {"Cs": 0.187, "Sb": 0.178, "S": 0.182}, "rms_displacement_along_one_axis_at_0_K_Å": {"Cs": 0.053, "Sb": 0.05, "S": 0.066}}, "structure": {"cell": {"a": 10.214}, "sites": [["Cs", "4a", 0.0595, 0.0595, 0.0595], ["Cs", "4a", 0.5636, 0.5636, 0.5636], ["Cs", "4a", 0.8197, 0.8197, 0.8197], ["Sb", "4a", 0.279, 0.279, 0.279], ["S", "12b", 0.0515, 0.2582, 0.3467]], "relaxed_in": "r²SCAN+rVV10", "starting_structure": "a calculated one from the Materials Project"}, "ground_state": {"method": "r²SCAN+rVV10", "program": "dft", "energy_above_hull_meV_per_atom": 0, "magnetic_order": "none"}, "notes_on_the_results": {"notes": ["The zone's boundary is listed only where a wave doubles the cell. The softest mode there has 61% of its kinetic energy on Cs, 23% on Sb and 16% on S, and moves the atoms mostly across the wavevector.", "The remaining notes are on the crystal's structure and ground state.", "Learned potentials relaxed some other structures of this formula and put them higher, and DFT didn't calculate them, so one may still be lower."]}, "run_times": {"this_property": ["r²SCAN+rVV10 single point (28 atoms, 16 k-points): 33 s on 4 vCPUs (AMD EPYC).", "r²SCAN+rVV10 single point, 63 runs: from 14 s (28 atoms, 16 k-points) to 45 s (56 atoms, 8 k-points) on 16 vCPUs (AMD EPYC), summing to 28 min.", "r²SCAN DFPT permittivity and Born charges with their ground state (28 atoms, 3×3×3 k-mesh, further k-points of its own for the field's response): 33 s on 16 vCPUs (AMD EPYC).", "phonopy, phonon spectrum and thermal properties from given force constants (28 atoms): 3 s on 4 vCPUs (AMD EPYC).", "phonopy, phonon density of states from given force constants (28 atoms): 2 s on 4 vCPUs (AMD EPYC).", "phonopy, phonon dispersion from given force constants (28 atoms): 2 s on 4 vCPUs (AMD EPYC).", "Together these used 7.5 vCPU-hours."]}}